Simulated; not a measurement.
{"film": "amorphous In–Ga oxide (In:Ga = 1:1)", "defect": "one added H", "method": "Plane-wave PAW DFT in VASP 6.6.1, with the potentials In_d, Ga_d_GW, Zn, O and H, at 450 eV, in a periodic amorphous cell of about 72 metal atoms, made self-consistent at the one k-point (¼, ¼, ¼). Each run begins with a rough one in PBEsol, which in a charged cell gives a BRMIX warning, as it starts from neutral atoms. Every run is a single point at a structure that r²SCAN relaxed in our DFT code, in a cell that a learned potential had quenched. A defect's structure is a minimum from a search about one site. It needn't be the lowest there, nor its charge the stable one. The cell has one defect for about 100 O, and a uniform background cancels any charge. Its O are matched to the perfect film's by the least movement, which also names any vacant site, and a distance from the defect is from the nearest of that site and its H. r²SCAN and LAK are meta-GGAs, and HSE06 is a screened hybrid. A shift is a core electron's binding energy, as XPS sees it, less its element's mean in the perfect cell. An initial-state shift has no hole, and is that of the depth of r²SCAN's 1s level, for the metals too. A shift with the hole comes from the cost in total energy of taking an electron from one atom's O 1s, In 3d, Ga 2p or Zn 2p shell and out of the cell, while the valence electrons relax, without spin, and the atoms and the other core electrons are held. That cost less the 1s level's depth is set against its mean over eight O, or two atoms of that metal, drawn at random from the perfect cell, and the difference is added to the initial-state shift. A defect's cell is aligned with the perfect one on the levels of the half of the atoms that lie furthest from the defect. The atoms described are any hydroxyl's O, the nearest metal to any H on metal and, where electrons are trapped, the nearby metal or pair of metals whose spheres gain most s electrons in r²SCAN. Beside an H, those must also match the metals that hold the electrons in our DFT code. If that leaves no O or no metal, the most changed one is added, which is that within 4 Å whose 1s level the defect moves most, up or down. In, Ga and Zn count as bonded to O within 2.65, 2.35 and 2.5 Å, and to H within 2.45, 2.2 and 2.25, and H to O within 1.3.", "film's_making": "The film is modelled by 8 cubic, periodic and stoichiometric cells of 180 atoms, with no surface and no hydrogen of their own. A learned potential cooled each from a melt, at 10 K/ps from 1,900 to 700 K, at no pressure. r²SCAN relaxed the cells to zero pressure, though a cube keeps a shear stress of about 1 GPa, and aged them: it put a vacancy (neutral, and +2) or a proton at each O, or a hydride beside each metal atom, relaxed, undid that and relaxed again, and kept any form that was over 0.04 eV lower with no O–O or metal–metal bond. A wider search can still find lower ones. A sputtered or ALD film isn't made so, and its structure may differ.", "known_errors": "An initial-state shift can have the wrong sign beside a defect: in our first 450 or so defects, r²SCAN's hole added 0.4 to 1.0 eV at a hydroxyl, and took 0.3 to 1.0 eV from a metal with trapped electrons, 0.2 ± 0.1 from a hydride's metal and 0.1 ± 0.2 from an O beside a vacancy. Beside a charged defect that was alone, with no free carriers, the shifts would be roughly 0.2 eV higher for each positive charge and lower for each negative one, which can be 100% of them, and that isn't added. The few drawn atoms leave the zero of the shifts with a hole unsure by about 0.04 eV, or 8% of a shift of 0.5 eV. In five defects' cells, a cutoff of 600 eV or four k-points moved r²SCAN's shifts by at most 0.01 eV, or 2% of their mean size. Between gases, such shifts were within about 5% of those of PySCF with all electrons, though each metal had only two or three gases. No larger cell was tried, and no second code has repeated a film.", "lab_check": "Against hydroxyls' measured O 1s shifts in eight crystalline hydroxides and oxyhydroxides, r²SCAN's were 14% (0.16 eV) off on average, mostly too small, which passes our bar of 25%. LAK's and HSE06's were 12% off. In amorphous InGaZnO₄, ZnGa₂O₄ and ZnAl₂O₄, seven separations of O 1s from a metal's line, less the same in that metal's own oxide, were 92% (0.23 eV) off in r²SCAN, which misses that bar, though the sources themselves scatter by 0.1 to 0.3 eV. The shifts of metal–metal bonds in GaSe and InSe had the right sign and were 33% too small, but are too few for a test. No shift at a vacancy or a hydride was checked.", "series": "XPS shifts: added H atoms in amorphous In–Ga oxide (In:Ga = 1:1)", "cell": {"name": "cell 3, site 133", "atoms_with_no_defect": "In36 Ga36 O108", "side_Å": 13.2, "film's_density_g/cm³": 6.02}, "charge": "−1", "hydrogen_is": "a hydroxyl", "atoms_within_4_Å_of_the_defect_or_described_below,_by_their_numbers_in_this_cell,_xyz_in_Å": "H 180: 0.00 0.00 0.00; O 155: -0.66 -0.01 -0.73; O 175: 1.52 0.57 0.77; Ga 61: -1.24 -1.77 -1.35; In 17: 0.69 1.07 -2.37; O 141: -1.62 -2.25 0.47; Ga 38: 0.92 1.78 1.98; O 154: -0.64 1.12 2.72; O 133: 0.98 -2.70 1.21; In 0: -2.69 1.18 -1.11; O 144: 0.44 -2.65 -1.76; Ga 71: 3.10 1.12 0.09; O 82: -0.93 2.39 -2.19; O 172: -3.31 0.39 0.77; O 151: -2.44 -0.52 -2.38; Ga 46: -3.05 -1.39 1.18; In 22: 1.98 -1.37 -2.68; O 113: -2.21 3.02 -0.03; O 135: 0.81 3.50 1.20; In 26: 2.29 -1.96 2.56; O 157: 0.02 -0.48 -3.94; Ga 41: -0.72 -3.67 1.42", "about_this_form": ["In r²SCAN this form's highest filled level lies over the conduction edge or within 0.3 eV of it, so in a larger cell the band may take its electrons.", "Its H is bonded as at charge +1, and metals nearby trap the two further electrons. Except in Ga-rich films with no In, such forms nearly always lie over their site's form at +1 in HSE06, even with the Fermi level at the conduction edge.", "The film doesn't go back once this defect is undone, so its changes include a lasting rearrangement."], "atoms": [{"line": "O 1s of atom 155", "is": "a hydroxyl's O", "neighbours_(and_how_many_O_each_metal_has)": "Ga at 1.95 Å (5 O), In at 2.37 Å (4 O), In at 2.39 Å (6 O); H at 0.983 Å", "from_the_defect_Å": 0.98, "in_the_perfect_film": "Ga at 1.93 Å (5 O), In at 2.02 Å (5 O), In at 2.13 Å (6 O)", "moved_from_there_Å": 2.64, "initial-state_shift_in_r²SCAN_eV": 0.1, "of_which_the_change_from_the_perfect_film_eV": 0.57, "shift_with_the_hole_eV": {"r²SCAN": 0.52, "LAK": 0.6, "HSE06": 0.46}}, {"line": "In 3d of atom 17", "is": "a metal with a share of the trapped electrons", "neighbours": "O at 2.10, 2.17, 2.31 and 2.37 Å; nearest metal In at 2.78 Å", "from_the_defect_Å": 2.68, "in_the_perfect_film": "O at 2.02, 2.02, 2.10, 2.21 and 2.49 Å; nearest metal Ga at 3.12 Å", "moved_from_there_Å": 0.89, "s_electrons_gained_in_r²SCAN": 0.17, "initial-state_shift_in_r²SCAN_eV": -0.04, "of_which_the_change_from_the_perfect_film_eV": 0.17, "shift_with_the_hole_eV": {"r²SCAN": -0.76, "LAK": -0.78, "HSE06": -0.81}}, {"line": "In 3d of atom 22", "is": "a metal with a share of the trapped electrons", "neighbours": "O at 2.15, 2.19, 2.20, 2.20 and 2.50 Å; nearest metal In at 2.78 Å", "from_the_defect_Å": 3.6, "in_the_perfect_film": "O at 2.13, 2.17, 2.20, 2.22, 2.24 and 2.25 Å; nearest metal In at 3.31 Å", "moved_from_there_Å": 0.16, "s_electrons_gained_in_r²SCAN": 0.11, "initial-state_shift_in_r²SCAN_eV": 0.04, "of_which_the_change_from_the_perfect_film_eV": 0.19, "shift_with_the_hole_eV": {"r²SCAN": -0.6, "LAK": -0.62, "HSE06": -0.66}}], "other_atoms_within_4_Å": {"columns": "the atom (and its neighbours), its distance from the defect in Å, its initial-state shift in r²SCAN, and the change in that from the perfect film, in eV", "rows": ["O 175 (Ga2, was InGa2) 1.80 -0.26 0.10", "Ga 61 (5 O, was 4 O) 2.54 0.05 -0.16", "O 141 (Ga3) 2.81 0.14 -0.33", "Ga 38 (4 O) 2.82 -0.05 0.01", "O 154 (InGa2) 3.01 0.37 0.02", "O 133 (In2Ga) 3.11 -0.49 0.13", "In 0 (6 O) 3.14 0.05 -0.26", "O 144 (In3Ga) 3.21 0.07 -0.48", "Ga 71 (4 O, was 5 O) 3.30 -0.04 0.23", "O 82 (In2Ga2) 3.37 0.11 0.01", "O 172 (InGa2) 3.42 0.46 -0.05", "O 151 (InGa2) 3.44 -0.22 -0.65", "Ga 46 (4 O) 3.56 0.06 0.00", "O 113 (In2Ga) 3.74 -0.33 -0.14", "O 135 (InGa2) 3.79 0.24 0.05", "In 26 (5 O, was 6 O) 3.96 -0.16 0.11", "O 157 (In3Ga) 3.97 -0.36 -0.12", "Ga 41 (5 O) 4.00 -0.20 -0.04"]}, "initial-state_shifts_in_r²SCAN_of_the_cell's_107_O_other_than_a_hydroxyl's": {"mean_change_from_the_perfect_film_of_the_11_within_4_Å_eV": -0.13, "greatest_eV": {"here": 0.89, "at_the_same_sites_in_the_perfect_film": 0.81}, "number_over_+0.8_eV": {"here": 1, "at_the_same_sites_in_the_perfect_film": 1}}, "rough_addition_to_the_shifts_beside_the_defect_if_it_were_alone,_with_no_background_or_free_carriers,_as_a_point_charge_in_the_film's_calculated_static_permittivity_eV": -0.2, "mean_seconds_for_one_hole_on_16_vCPUs,_with_the_last_two_starting_from_r²SCAN's_orbitals": {"the start in PBEsol": 322, "r²SCAN": 493, "LAK": 622, "HSE06": 3622}, "run_times": ["r²SCAN ground state, with core levels and field gradients, in VASP, 2 runs (180 to 181 atoms): 501 to 996 s each on 16 vCPUs (AMD EPYC, Intel Xeon).", "single points with a core hole in r²SCAN, then LAK, then HSE06, in VASP, 3 runs (181 atoms): 4,274 to 5,528 s each on 16 vCPUs (AMD EPYC).", "LAK ground state, with core levels and field gradients, in VASP (181 atoms): 901 s on 16 vCPUs (AMD EPYC).", "HSE06 ground state, with core levels and field gradients, in VASP (181 atoms): 2,712 s on 16 vCPUs (Intel Xeon)."]}